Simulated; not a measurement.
{"formula": "SmTbN2", "space_group": "R-3m", "property": "effective masses", "method": {"name": "r²SCAN without spin–orbit coupling or phonons, as the bare bands' conductivity masses, averaged over each edge's carriers at 300 K", "program": "Our DFT code and BoltzTraP2 26.3.1"}, "notes": ["A carrier's mass is the harmonic mean over directions.", "The distance to the next band is the least at one k-point, among the states within 0.1 eV of the edge.", "Real 4f levels, which are left out, can lie within the gap, and then take the place of a band edge.", "Coordinates of k are in the reciprocal axes of the conventional cell.", "The remaining notes are on the crystal's structure and ground state.", "Sm and Tb are calculated as trivalent, with their 4f electrons held in the core, so those moments and levels are left out. Their PAW files are pslibrary's, regenerated with an added f projector that was set by agreement with VASP.", "Sm's empty 4f level may really lie below the conduction band, and narrow the gap."], "caution": "Some of these results are doubtful; see the notes after them.", "structure": {"cell": {"a": 3.528, "c": 17.293}, "sites": [["Sm", "3a", 0, 0, 0], ["Tb", "3b", 0, 0, 0.5], ["N", "6c", 0, 0, 0.2482]], "relaxed_in": "r²SCAN", "starting_structure": "a calculated one from the Alexandria database"}, "values": {"electron_mass_mₑ": 0.16, "electron_density_of_states_mass_mₑ": 0.48, "effective_density_of_conduction_states_at_300_K_per_cm3": 8.4e+18, "conduction_bottom_at": "zone-boundary point k = (0, 0.5, 1)", "distance_to_the_next_conduction_band_eV": "over 5", "hole_mass_mₑ": 0.46, "hole_masses_by_direction_mₑ": {"in the ab plane": 0.45, "along c": 0.47}, "hole_density_of_states_mass_mₑ": 1.1, "effective_density_of_valence_states_at_300_K_per_cm3": 2.9e+19, "valence_top_at": "Γ", "distance_to_the_next_valence_band_eV": 0.0}, "ground_state": {"method": "r²SCAN", "program": "our DFT code", "energy_above_hull_meV_per_atom": 6, "magnetic_order_without_4f_moments": "none"}, "notes_on_the_results": {"notes": ["Electrons, whose edge lies at the zone-boundary point k = (0, 0.5, 1): 0.16 mₑ in all directions. Their density-of-states mass, with all bands and valleys, is 0.48 mₑ. At the edge's own wavevector, the next band lies 5.70 eV higher. Among the states within 0.1 eV of the edge, that vertical distance falls to about 5.29 eV.", "Three bands meet at the valence top, to within 5 meV.", "The gap of these bands, 0.24 eV, is well under HSE06's, 0.71, so a light band's mass is probably too light.", "The remaining notes are on the crystal's structure and ground state.", "In r²SCAN, a gap as narrow as this crystal's is often half the real one, or less."], "on_the_method": {"known_error": "These bands' gap is far from HSE06's, which our tests don't cover, and a light band's mass can then be off by a factor of two or more."}}, "run_times": {"this_property": ["Our DFT code, r²SCAN single point with band energies, 6 runs (4 atoms, 392 k-points): from 6 s (bands at 5 k-points) to 13 s (bands at 256 k-points) on 4 vCPUs (Intel Xeon), summing to 50 s.", "BoltzTraP2, band interpolation and Boltzmann transport (4 atoms, 4 bands, 520 irreducible k-points): 37 s on 4 vCPUs (Intel Xeon).", "Together these used 5.8 vCPU-minutes."]}}